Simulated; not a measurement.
{"formula": "Ba2MgAs2", "space_group": "P2_1/c", "property": "orbital make-up of the electronic states", "method": {"name": "r²SCAN+rVV10, with Löwdin's projections of the states", "program": "our DFT code", "known_error": "In our tests on 61 crystals, our DFT code and VASP agreed within 0.05 eV on a centre and 1 point on a share nine times in ten, but another choice of orbitals often changes a share by 10 to 60% of itself, and typically moves a centre by 0.1 eV, or by 0.3 for an early metal's d and 0.7 for a metal's p."}, "notes": ["Our DFT code projects the states on free atoms' orbitals, made orthogonal by Löwdin's method, and our own script averages over energy, so counts and shares are approximate.", "A shell's centre is the mean energy of the middle 80% of its filled states, over all its element's atoms, and its marks are the means around their 10% and 90% points. Its count includes its share of the bonds, so a formally empty shell has one too.", "Energies are from the valence-band top, and states are counted down to −17 eV. A shell may have gaps between its marks, so its centre is a mean and needn't be a level. Weight in a distant band can pull a mark far out, and the centre too.", "The shares of the highest filled and the lowest empty state are means over any states that are degenerate with them. Those within 0.3 eV can differ, since a flatter band nearby can outweigh that state.", "The rest of the states lies in shells that aren't named, such as most elements' outer s, or in no orbital, as between the atoms. Most metals' empty p shells aren't projected on, so their neighbours' counts and shares take in part of that weight.", "The empty d shell of Ba is projected on for the shares, and not for the counts.", "The d shell of Ba is wide enough to take in part of the neighbours' states, so its weight in the filled states can be too high.", "These states are calculated without spin–orbit coupling, which would split Ba 5p.", "The remaining notes are on the crystal's structure and ground state.", "The gap in r²SCAN+rVV10 is typically 20 to 30% too narrow, by our tests."], "structure": {"cell": {"a": 9.72, "b": 8.106, "c": 8.154, "beta": 98.88}, "sites": [["Ba", "4e", 0.0799, 0.2256, 0.029], ["Ba", "4e", 0.33, 0.6469, 0.9457], ["Mg", "4e", 0.3822, 0.0831, 0.8501], ["As", "4e", 0.1364, 0.5621, 0.2472], ["As", "4e", 0.4132, 0.1361, 0.1839]], "relaxed_in": "r²SCAN+rVV10", "starting_structure": "a calculated one from the Alexandria database"}, "values": {"filled_shells": {"Ba 5p": {"electrons_per_atom": 6.0, "centre_eV": -13.04, "lower_mark_eV": -13.4, "upper_mark_eV": -12.5}, "As 4s": {"electrons_per_atom": 1.8, "centre_eV": -9.15, "lower_mark_eV": -10.2, "upper_mark_eV": -8.4}, "As 4p": {"electrons_per_atom": 5.0, "centre_eV": -1.1, "lower_mark_eV": -2.7, "upper_mark_eV": -0.3}}, "shares_within_0.3_eV_of_the_valence_band_top_percent": {"As 4p": 80, "Ba 5d": 14, "the rest": 5}, "shares_within_0.3_eV_of_the_conduction_band_bottom_percent": {"Ba 5d": 82, "As 4p": 4, "As 4s": 2, "the rest": 12}, "shares_of_the_highest_filled_state_percent": {"As 4p": 86, "Ba 5d": 9, "the rest": 5}, "shares_of_the_lowest_empty_state_percent": {"Ba 5d": 76, "As 4p": 4, "the rest": 20}}, "ground_state": {"method": "r²SCAN+rVV10", "program": "our DFT code", "energy_above_hull_meV_per_atom": 0, "magnetic_order": "none"}, "notes_on_the_results": {"notes": ["The highest energy at which Ba 5p holds most of the states is −12.62 eV, and the next band begins 2.65 eV above that."]}, "run_times": {"this_property": ["Our DFT code, r²SCAN+rVV10 single point with density of states, 2 runs (20 atoms, 3×3×3 k-mesh, 294-point k-mesh for the density of states): 52 to 63 s each on 16 vCPUs (AMD EPYC).", "Of these, the runs added for the analysis of the shells (methods run: r²SCAN+rVV10) used 17 vCPU-minutes.", "Of these, the runs added for the analysis of the band edges (methods run: r²SCAN+rVV10) used 14 vCPU-minutes.", "A calculation may also rest on runs that weren't added for it."]}}